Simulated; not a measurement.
{"formula": "Pt9Zn2Ga", "space_group": "P4/mmm", "property": "orbital make-up of the electronic states", "method": {"name": "r²SCAN, with Löwdin's projections of the states", "program": "our DFT code", "known_error": "In our tests on 61 crystals, our DFT code and VASP agreed within 0.05 eV on a centre and 1 point on a share nine times in ten, but another choice of orbitals often changes a share by 10 to 60% of itself, and typically moves a centre by 0.1 eV, or by 0.3 for an early metal's d and 0.7 for a metal's p."}, "notes": ["Our DFT code projects the states on free atoms' orbitals, made orthogonal by Löwdin's method, and our own script averages over energy, so counts and shares are approximate.", "A shell's centre is the mean energy of the middle 80% of its filled states, over all its element's atoms, and its marks are the means around their 10% and 90% points. Its count includes its share of the bonds, so a formally empty shell has one too.", "In our tests against measurement (in arXiv:1505.05245 and arXiv:2007.11150), r²SCAN put the d states of Zn and Cd 1.6 to 3.2 eV too high.", "Energies are from the Fermi level, and states are counted down to −12 eV, or −17 for Zn 3d, Ga 4s and Ga 4p. A shell may have gaps between its marks, so its centre is a mean and needn't be a level. Weight in a distant band can pull a mark far out, and the centre too.", "Densities of states are of both spins, and are converged to about 5%, except beside narrow peaks and in dips. Those at the Fermi level are averaged over about 0.1 eV, so beside a steep edge they take in its tail.", "The rest of the states lies in shells that aren't named, such as most elements' outer s, or in no orbital, as between the atoms. Most metals' empty p shells aren't projected on, so their neighbours' counts and shares take in part of that weight.", "These states are calculated without spin–orbit coupling, which would split Pt 5d."], "values": {"filled_shells": {"Pt 5d": {"electrons_per_atom": 9.0, "centre_eV": -3.37, "lower_mark_eV": -6.0, "upper_mark_eV": -1.0}, "Zn 3d": {"electrons_per_atom": 10.0, "centre_eV": -7.06, "lower_mark_eV": -7.4, "upper_mark_eV": -5.7}, "Ga 4s": {"electrons_per_atom": 1.3, "centre_eV": -6.86, "lower_mark_eV": -9.8, "upper_mark_eV": -0.5}, "Ga 4p": {"electrons_per_atom": 2.2, "centre_eV": -4.98, "lower_mark_eV": -7.9, "upper_mark_eV": -1.7}}, "states_at_the_fermi_level_per_eV_per_atom": 0.77, "mean_states_per_eV_per_atom_in_ranges_from_the_fermi_level": {"−1.5 to 0 eV": 0.92, "−0.3 to 0 eV": 0.76, "0 to 0.3 eV": 0.75, "0 to 1.5 eV": 0.31}, "shares_at_the_fermi_level_percent": {"Pt 5d": 81, "Ga 4s": 1, "Ga 4p": 1, "the rest": 16}, "states_at_the_fermi_level_per_eV_per_atom_of_its_element": {"Pt 5d": 0.84, "Zn 3d": 0.016, "Ga 4s": 0.14, "Ga 4p": 0.13}}, "structure": {"cell": {"a": 3.9, "c": 11.699}, "sites": [["Pt", "1a", 0, 0, 0], ["Pt", "2e", 0, 0.5, 0.5], ["Pt", "2g", 0, 0, 0.3335], ["Pt", "4i", 0, 0.5, 0.1669], ["Zn", "2h", 0.5, 0.5, 0.3346], ["Ga", "1c", 0.5, 0.5, 0]], "relaxed_in": "r²SCAN", "starting_structure": "a calculated one from the Alexandria database"}, "ground_state": {"method": "r²SCAN", "program": "our DFT code", "energy_above_hull_meV_per_atom": 11, "magnetic_order": "none"}, "notes_on_the_results": {"notes": ["Within 1.5 eV of the Fermi level the density of states, per eV and atom and averaged over about 0.1 eV, is highest (1.71) at the lower end of that range. Within 1.5 eV of the Fermi level it is lowest (0.058) at +1.10 eV."]}, "run_times": {"this_property": ["Our DFT code, r²SCAN single point with density of states (12 atoms, 243 k-points, 1,734-point k-mesh for the density of states): 23 s on 16 vCPUs (AMD EPYC)."]}}